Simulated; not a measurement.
{"formula": "Cr3NiPt12", "space_group": "P4/mmm", "property": "magnetic ground state among collinear orders", "method": {"name": "r²SCAN", "program": "dft", "known_error": "On metals of V to Ni other than oxides and halides in our tests, it told rightly whether a magnet has a net moment or is an antiferromagnet in 82 of 96, made strong magnets' net moments 14% too large on average, and gave moments to 13 of 22 that have no magnetic order. Its competing phases and elements may have used any of our builds. Put on one zero, their energies agreed within 0.13 meV per atom in nine of ten, but about one magnetic run in fifty ended in another state."}, "notes": ["The moments are spins alone, and a site's is that within a sphere whose radius is about 0.4 of its atom's shortest bond.", "A label such as Cr1 counts that element's sites, in the structure's order.", "The values with spin–orbit coupling rest on a further run, with no atom moved and the spins started along c. All the others leave it out.", "r²SCAN puts the magnetic metals Cr, Fe and Co too low in energy beside many of their compounds, so one that has been made can seem unstable, most of all where that element is among its competing phases.", "Plain r²SCAN's moments in the antiferromagnetic metals that we tested were about right where the measured ones are large, but 1 to 2 μB too high where those are about 2 μB or less. Plain r²SCAN also gives moments, small or large, to many metals that have no magnetic order."], "caution": "Some of these results are doubtful; see the notes after them.", "values": {"magnetic_order": "antiferromagnetic", "kind_of_order_is_decided_in_this_method": true, "net_moment_μB_per_formula_unit": 0.0, "site_moments_μB": {"Cr1": [3.25, -3.25], "Cr2": [3.19, -3.19], "Ni": [1.04, -1.04]}, "with_spin_orbit": {"sizes_of_spin_moments_μB": {"Cr": 3.19, "Ni": 0.99}}, "without_it_on_the_same_k_points": {"sizes_of_spin_moments_μB": {"Cr": 3.2, "Ni": 1.03}}, "list_of_orders": [{"order": "the ground state's order (spins opposed in none of the Cr2–Ni pairs at 3.86 Å, all of the Cr1–Cr1 pairs at 3.89 Å and all of the Cr1–Cr2 pairs at 3.90 Å)", "energy_meV_per_magnetic_atom": -18.9}, {"order": "Cr opposed to Ni (spins opposed in all of the Cr2–Ni pairs at 3.86 Å, none of the Cr1–Cr1 pairs at 3.89 Å and none of the Cr1–Cr2 pairs at 3.90 Å)", "energy_meV_per_magnetic_atom": -3.3}, {"order": "spins opposed in half of the Cr2–Ni pairs at 3.86 Å, none of the Cr1–Cr1 pairs at 3.89 Å and half of the Cr1–Cr2 pairs at 3.90 Å", "energy_meV_per_magnetic_atom": -2.8}, {"order": "parallel spins", "energy_meV_per_magnetic_atom": 0}]}, "structure": {"cell": {"a": 3.892, "c": 15.544}, "sites": [["Cr", "1a", 0, 0, 0], ["Cr", "2g", 0, 0, 0.2528], ["Ni", "1b", 0, 0, 0.5], ["Pt", "1c", 0.5, 0.5, 0], ["Pt", "1d", 0.5, 0.5, 0.5], ["Pt", "2h", 0.5, 0.5, 0.2518], ["Pt", "4i", 0, 0.5, 0.1262], ["Pt", "4i", 0, 0.5, 0.3771]], "relaxed_in": "r²SCAN", "starting_structure": "a guess, made by putting other elements into another crystal's structure, and relaxing or resizing it with learned potentials"}, "ground_state": {"method": "r²SCAN", "program": "dft", "energy_above_hull_meV_per_atom": 2}, "notes_on_the_results": {"notes": ["By their coarse meshes of k-points, the list's energies can be several meV off.", "Spins are parallel out to 3.84 Å, and opposed in all of the Cr1–Cr1 pairs at 3.89 Å and in all of the Cr2–Cr2 pairs at 3.89 Å.", "This is the lowest state found from 14 collinear starts. The list's distances and energies, per Cr or Ni atom, are from rougher runs with fewer k-points, on the structure relaxed from parallel spins. With the two compared states relaxed and with the full k-points, this state lies 29 meV per Cr or Ni atom below parallel spins. The list leaves out further states, from −2.0 up.", "By our own fit to the orders' energies, the couplings compete. So a non-collinear order, which this search leaves out, may be lower."]}}